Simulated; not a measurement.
{"formula": "Cs2LiFe(CN)6", "space_group": "Fm-3m", "property": "refractive index and optical absorption", "method": {"name": "r²SCAN by independent particles, moved to HSE06's gap, without excitons, local fields, phonons or spin–orbit coupling", "program": "dft", "known_error": "We have no test on magnets, and in our tests on 54 other crystals with direct gaps over 1.2 eV, it missed the refractive index measured below the gap by 3% on average."}, "notes": ["HSE06 can open a false gap in a magnetic chalcogenide, pnictide or intermetallic compound of V, Cr, Fe, Co or Ni that is really a metal, or make a real gap far too wide: in one of our tests three times the measured one.", "The onsets share the error of HSE06's gap. In our tests on 44 magnetic insulators of 3d metals, HSE06 missed the measured gap, mostly an edge of absorption, by 0.7 eV on average, and was usually too wide.", "The remaining notes are on the crystal's structure and ground state.", "r²SCAN can choose the wrong magnetic order, or give one to a crystal that really has none."], "caution": "Some of these results are doubtful; see the notes after them.", "values": {"refractive_index_at_long_wavelengths": 1.66, "electronic_permittivity": 2.76, "refractive_index_at_589_nm": 1.69, "abbe_number": 27, "onset_of_direct_absorption_at_1_per_μm_eV": 3.1, "onset_above_band_gap_eV": 0.27, "onset_of_direct_absorption_at_10_per_μm_eV": 3.23, "direct_absorption_at_589_nm_per_μm": 0, "efficiency_of_an_ideal_solar_cell_0.5_μm_thick_by_direct_absorption_percent": 1.3}, "structure": {"cell": {"a": 10.53}, "sites": [["Cs", "8c", 0.25, 0.25, 0.25], ["Li", "4a", 0, 0, 0], ["Fe", "4b", 0.5, 0.5, 0.5], ["C", "24e", 0.3189, 0, 0], ["N", "24e", 0.2084, 0, 0]], "relaxed_in": "r²SCAN", "starting_structure": "a measured one from the Crystallography Open Database"}, "ground_state": {"method": "r²SCAN", "program": "dft", "energy_above_hull_meV_per_atom": 117, "magnetic_order": "ferromagnetic", "kind_of_order_is_decided_in_this_method": false}, "notes_on_the_results": {"notes": ["Every transition is moved up by 2.18 eV, which makes the least direct gap 3.10 eV, as in HSE06. The band gap in HSE06 is 2.84 eV, and without phonons nothing is absorbed between the two.", "The transition across r²SCAN's least direct gap, at X, is forbidden or nearly so: its Kane energy 2|p|²/m is under 0.01 eV. No transition at that point up to 3.0 eV higher has a mean Kane energy of 1 eV.", "Up to 10 eV, the mean ε₂, smoothed, has peaks of 0.48 at 3.2 eV, 0.54 at 4.7 eV, 1.0 at 5.7 eV and 3.7 at 8.3 eV.", "Sunlight (AM1.5G) offers 2.8 mA/cm² above the band gap of 2.84 eV, of which a film 500 nm thick on a mirror, with no reflection at its front, absorbs 0.6 by direct transitions. With only the radiative loss of a perfect absorber with that gap, a film's efficiency would be 1.3%. That is as uncertain as the absorption near the edge.", "The shift exceeds the gap that it corrects, so the strength of the absorption near the edge is uncertain. Where that absorption is strong, the index is uncertain too, even at long wavelengths. In a magnet one shift for all transitions is crude, and those within an ion's own shell, which colour many such crystals, are missing. Its magnetic order, with its orbitals, has less symmetry than the given structure, and so adds to any difference between polarisations. Domains, or warmth, would average that part out.", "The order of its spins splits polarisations that the given structure makes alike, so the spread of the onsets is unsure, and the birefringence may owe something to that order.", "The remaining notes are on the crystal's structure and ground state.", "Learned potentials relaxed some other structures of this formula and put them higher, and DFT didn't calculate them, so one may still be lower.", "The magnetic order is undecided, since the lowest states are too close to rank with confidence.", "The gap depends on the order: in r²SCAN and on the same k-points, another state, with opposed spins and no net moment, has a gap that is 0.13 eV wider.", "A distortion to a lower symmetry strains the crystal by up to 1.3% and shifts atoms by up to 0.03 Å, which is averaged out in the structure that is given.", "Without a U, the gap in r²SCAN of a compound with moments on an open d shell can be several times too narrow."]}, "run_times": {"this_property": ["HSE06 single point with band energies (16 atoms, 3×3×3 k-mesh, bands at 4 k-points, spin-polarised): 40 s on 16 vCPUs (AMD EPYC).", "r²SCAN single point with independent-particle optics, 2 runs (16 atoms, 5×5×5 k-mesh, spin-polarised): 42 s (1 k-point for the optics, 28 empty bands) and 8.0 min (63 empty bands) on 4 vCPUs (AMD EPYC).", "Together these used 45 vCPU-minutes."]}}